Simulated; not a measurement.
{"defect": "a vacancy of Si", "passivant": "3 H", "place": "1.0 Å into the Si from interface 1, Si(001) under Si₄O₅N₂", "stack": "Si₄O₅N₂ on Si(001)", "series": ["H at one Si vacancy (at Si110, a vacancy of Si) in a stack of Si₄O₅N₂ on Si(001), by the number of passivating atoms"], "model": "The clean cell has 236 atoms and is 11.5 × 11.5 Å in the plane. It repeats 18 Å of Si and 11 Å of amorphous Si₄O₅N₂, with no vacuum. In the plane the Si has r²SCAN's lattice constant (a = 5.444 Å). The film is one small, fully bonded network of about 2.4 g/cm³, which stands in for the glass. The channel's atoms with one, two and three bonds to O or N number 4, 4 and 1 at interface 1, and 4, 5 and 3 at interface 2. The cell is one of 48 networks that were annealed by switching bonds under a model of springs, with six H atoms on chosen sorts of site. The learned potential PET-MAD relaxed the lowest, and r²SCAN chose among eight for a low energy, a clean gap, a small field in the channel and a usual density. The cell was aged until 47 anneals and pushes with PET-MAD proposed nothing that r²SCAN put 0.01 eV lower. r²SCAN then relaxed its atoms and its period. A real interface has many local structures, and this is only one.", "method": "Plane-wave PAW DFT in our DFT code, with waves that fade out about a cutoff of 510 eV and end at 561, the one k-point (¼, ¼, ¼) and 0.01 eV of Gaussian smearing. The meta-GGA r²SCAN and the screened hybrid HSE06 each relaxed all the atoms, at a fixed lattice. The learned potential PET-MAD, which knows no charge, relaxed 70 starts of the bare defect and 112 with the passivant, and proposed their forms. Rough neutral single points, and then the relaxed states' orbitals, suggested which charges could be stable with the Fermi level between about -1.6 and 2.7 eV on HSE06's scale below. No charge past ±4 was tried, nor past ±2 in a cell that differs from the clean one only by an O atom or an added H. This case is an exception, as its search went on to +5. r²SCAN relaxed the likeliest forms, and any that were built by rule, with the charge +2, +1, 0, −1, −2, −3 or −4 when bare and +5, +4, +3, +2, +1, 0 or −1 with the passivant. In each charge that the bare defect or the passivated one held, it also relaxed any new form among the lowest two that another learned potential found from those forms and 32 or more distortions. For the bare and the passivated defect that search had two rounds, whose starts and forms are counted together, repeats included. The second had more and other distortions, and handed up to twice as many forms to r²SCAN. HSE06 relaxed the lowest of them, and further starts. Each charge's lowest state was then solved again with a free spin and a search for lower electronic states. A charge counts only if it stays at the defect, and its periodic images are removed by this study's own solution of Komsa and Pasquarello's model for layered dielectrics. The single points are only of the charges that HSE06 holds. So small a cell can't show a shallow level. A layer's band edges are calculated apart, in the same functional on a k-mesh, and lined up by the potential at its inner atoms. They are the bulk material's, and lack a thin layer's confinement, though a monolayer's are those of the lone sheet. A crystal's have r²SCAN's shift from spin–orbit coupling, which nothing else has, and a glass's lie in the tails of its bands. No energy has vibrations or temperature.", "known_errors": "Against 10 measured activation energies of H₂'s reaction with dangling bonds and of the H's loss, with zero-point terms, HSE06 was 0.35 eV off on average (16% of their size). That missed our marks, but beat predicting no change between like cases. The others' mean misses were: HISS 0.36 eV (17%), r²SCAN 0.39 eV (18%). At the Si and Ge of a channel, its barriers counted from H₂ in the gas were on average 0.33 eV too low (21%), and its energies to free an H atom 0.48 eV too high (18%). Some of the measured barriers count from H₂ dissolved in the oxide, which could move that first error by 0.1 eV (6%) either way. Those are all in Si, SiGe, SiC or SiO₂, and no other material's, passivant's or step's energy was checked. r²SCAN's anharmonic X–H stretches were on average 2.6% from 12 measured ones, some of them on free surfaces. That failed our check, as it did no better between like cases than predicting no change. Against 10 measured levels of dangling bonds at Si and SiC under SiO₂, HSE06 was 0.58 eV off on average (28% of the gap). That failed our check, as it did no better between like cases than predicting no change. On Si its +1/0 levels were on average 0.31 eV too low (28%), and its 0/−1 levels 0.13 eV too high (12%). On SiC those of a C adatom over a second-layer C, which may not be the measured centre, were 2.01 eV too high (62%). Against 46 measured levels of main-group defects in bulk crystals, placed in the middle of such stacks' channels, HSE06 gave a value for 43, and was 0.13 eV off on average (7% of the gap). That missed our marks, but beat predicting no change between like cases. Against 24 measured levels of transition metals placed likewise, HSE06 was 0.18 eV off on average (13% of the gap). That passed our check. Against 9 measured levels in insulators, which are less surely assigned, HSE06 gave a value for 7, and was 0.54 eV off on average (8% of the insulator's calculated gap), mostly too low. That missed our marks, but beat predicting no change between like cases. Against 36 measured valence offsets at insulators, HSE06 was 0.73 eV off on average (36% of their size), mostly too low. That missed our marks, but beat predicting no change between like cases. HSE06's isotropic hyperfine couplings were a median of 22% from 9 measured ones. That missed our marks, but beat predicting no change between like cases. A 4×4 k-mesh moved r²SCAN's formation energies of seven defects by up to 0.03 eV (about 1%) in a stack on Si that is 12 Å wide, and a Si vacancy's by 0.18 eV (about 5%) in one of 11 Å. The search for forms had one round unless the method says two, and it can miss a lower one, above all in a glass. After one round, a harder search put some charge over 0.1 eV lower in r²SCAN in 18 of 70 random defects, by 0.55 eV on average (19% of those formation energies) and up to 1.3. After two, a third round did so in 8 of 50 others, by 0.47 eV on average (23% of those formation energies) and up to 1.0. A state with fewer than two unpaired electrons had our DFT code's light search for lower electronic states, and its standard one lowered none of 180 such states. In 139 defects, VASP's r²SCAN levels on the same structures differed by 0.02 eV on average (0.8% of the first layer's HSE06 gap). In 73 cases drawn at random, a wider search from another seed found a passivated form over 0.1 eV lower in r²SCAN for 21, by up to 3.44 eV (74% of its binding energy). In 69 cases, VASP's r²SCAN binding energy on the same structures differed by 0.03 eV on average (0.5%).", "notes": ["The lone interstitial: In HSE06's charge +1 it brings the new bonds Si75–H237 and Si84–H237. In HSE06's charge −1 it brings the new bond Si75–H237.", "At a level outside the gap of Si, one of the two charges would in time give its carrier to those bands. It stays at the defect here, since this thin cell's gap is wider or its own atoms hold it.", "Bare: In r²SCAN charge −1 lies 0.47 eV lower, by its relaxation alone, once the defect has moved to a site nearby, which isn't counted here.", "Bare: In r²SCAN charge −2 lies 0.80 eV lower, by its relaxation alone, once the defect has moved to a site nearby, which isn't counted here.", "Bare: In HSE06's charge +2 the defect's rebonding has left Si116 short of a bond, about 4 Å away and 1.1 Å into the Si from interface 1, Si(001) under Si₄O₅N₂. A carrier on such an atom counts as staying at the defect, but the place given and the model of the images don't follow it there. ", "With the passivant: In HSE06 these atoms have left their sites in the clean stack, by up to 1.6 Å: in charge +3, Si176. The energies and levels of such a charge include that rearrangement.", "With the passivant: In charge +3 it lies 0.3 Å into the amorphous Si₄O₅N₂ from interface 1, Si(001) under Si₄O₅N₂.", "The interstitial H that some binding energies count from isn't at the named place in every charge. In HSE06 its charge −1 lies 7.4 Å into the Si.", "Bare: In a separate study of the same states, a cell of twice the area moved HSE06's level −1/−2 by -0.14 eV (12% of the gap). So the levels aren't converged to better than that."], "conventions": "Edges, levels and orbitals count from each functional's own valence edge of Si, where that layer comes nearest to the bare defect, though a lone interstitial inside that layer counts from the edge at its own place. A built-in field makes that edge vary with depth, which moves any energy that changes the charge. A binding energy is what it takes to remove the passivant, and a reaction energy is negative where passivation gives energy off. An energy at an edge or at mid-gap has the Fermi level there in Si, and each defect in its lowest held charge. Atoms keep their numbers in the clean stack, added ones follow those, and z runs across the layers. Each near atom is at its periodic image nearest the defect, so a bond may cross the cell's edge. An IAO charge is an atom's charge in our DFT code's intrinsic atomic orbitals.", "band_edges_eV": {"HSE06": {"Si": {"valence": 0.0, "conduction": 1.13}, "amorphous Si₄O₅N₂": {"valence": -2.5, "conduction": 3.51}}, "HISS": {"Si": {"valence": 0.0, "conduction": 1.41}, "amorphous Si₄O₅N₂": {"valence": -2.82, "conduction": 4.04}}, "TASK": {"Si": {"valence": 0.0, "conduction": 1.0}, "amorphous Si₄O₅N₂": {"valence": -2.38, "conduction": 4.25}}, "r²SCAN": {"Si": {"valence": 0.0, "conduction": 0.76}, "amorphous Si₄O₅N₂": {"valence": -2.1, "conduction": 2.94}}, "G₀W₀ from HSE06, in the bulk crystal, on HSE06's scale, with no like correction to the defect's levels": {"known_error": "G₀W₀'s edges aren't shown to be better than the hybrids'. It has no vertex terms or vibrations, its gap of Si is 1.41 eV, or 26% over the 1.12 measured at room temperature, and a start from r²SCAN made seven crystals' gaps 6 to 15% narrower.", "Si": {"valence": -0.55, "conduction": 0.86}}}, "binding_energy_eV": {"against 3 free H atoms": {"with both in charge +2": {"HSE06": 7.99, "HISS": 8.39, "r²SCAN": 7.85}, "with both in charge +1": {"HSE06": 8.78, "HISS": 9.06, "r²SCAN": 8.77}, "with both in charge 0": {"HSE06": 8.59, "HISS": 9.03, "r²SCAN": 8.66}, "with both in charge −1": {"HSE06": 8.93, "HISS": 9.27, "r²SCAN": 8.94}, "at the valence edge": {"HSE06": 8.78, "HISS": 9.06, "r²SCAN": 8.77}, "at mid-gap": {"HSE06": 8.61, "HISS": 9.06, "r²SCAN": 8.66}, "at the conduction edge": {"HSE06": 8.7, "HISS": 9.11, "r²SCAN": 8.66}}, "against 3 separate atoms of interstitial H, as found at one place 5.5 Å into the Si": {"at the valence edge, where HSE06 gives that the charge +1": {"HSE06": 4.11, "r²SCAN": 4.5}, "at mid-gap, where HSE06 gives that the charge +1": {"HSE06": 5.63, "r²SCAN": 5.53}, "at the conduction edge, where HSE06 gives that the charge −1": {"HSE06": 5.65, "r²SCAN": 5.73}}}, "reaction_energy_at_mid-gap_eV": {"exchanging atoms with H₂ molecules": {"HSE06": -1.82, "HISS": -2.27, "r²SCAN": -1.66}}, "effect on the gap of Si": {"bare, it has a deep level in the gap; with the passivant, it has a deep level in the gap": ["HSE06", "HISS", "TASK", "r²SCAN"]}, "lowest_held_charges_as_the_Fermi_level_rises_through_that_gap": {"bare": {"HSE06": ["+1", "0"], "HISS": ["+1", "0"], "TASK": ["+1", "0"], "r²SCAN": ["+1", "0"]}, "passivated": {"HSE06": ["+1", "0", "−1"], "HISS": ["+1", "0", "−1"], "TASK": ["+1", "0", "−1"], "r²SCAN": ["+1", "0"]}}, "charge_transition_levels_eV": {"bare": {"+2/+1": {"HSE06": -0.19, "HISS": -0.22, "TASK": -0.5, "r²SCAN": -0.28}, "+1/0": {"HSE06": 0.4, "HISS": 0.7, "TASK": 0.18, "r²SCAN": 0.17}, "0/−1": {"HSE06": 1.36, "HISS": 1.56, "TASK": 1.15, "r²SCAN": 1.06}}, "passivated": {"+2/+1": {"HSE06": -0.97, "HISS": -0.9, "TASK": -1.59, "r²SCAN": -1.2}, "+1/0": {"HSE06": 0.59, "HISS": 0.73, "TASK": 0.18, "r²SCAN": 0.28}, "0/−1": {"HSE06": 1.01, "HISS": 1.32, "TASK": 0.84, "r²SCAN": 0.79}}}, "agreement_of_the_functionals": {"spread_of_the_binding_energy_at_mid-gap": "0.45 eV, or 5% of HSE06's binding energy", "all_give_the_reaction_with_the_elements_one_sign": true}, "bare_at_mid-gap_in_HSE06": [{"charge": "0", "net_spin_moment_mu_B": 0, "atoms": [{"atom": "O224", "bonds_angstrom": {"Si169": 1.643, "Si101": 1.722}, "bond_angles_degrees": [173.1], "iao_charge": -0.89, "iao_charge_in_the_clean_stack": -0.91}, {"atom": "Si101", "bonds_angstrom": {"O224": 1.722, "Si116": 2.364, "Si91": 2.402, "Si92": 2.513}, "bond_angles_degrees": [86.6, 97.9, 102.7, 104.5, 115.5, 141.0], "iao_charge": 0.48, "iao_charge_in_the_clean_stack": -0.12}, {"atom": "Si102", "bonds_angstrom": {"Si95": 2.353, "Si94": 2.389, "Si111": 2.407}, "bond_angles_degrees": [90.7, 100.8, 112.0], "iao_charge": -0.28, "iao_charge_in_the_clean_stack": -0.08}, {"atom": "Si109", "bonds_angstrom": {"O222": 1.618, "H119": 1.667, "Si105": 2.356, "Si100": 2.357}, "bond_angles_degrees": [96.3, 96.5, 97.5, 111.9, 118.4, 125.5], "iao_charge": 0.79, "iao_charge_in_the_clean_stack": 0.55}], "distances_across_the_defect_angstrom": {"O224–Si101": 1.72, "O224–Si102": 3.25, "Si101–Si102": 3.4, "Si102–Si109": 4.55, "Si101–Si109": 4.57, "O224–Si109": 4.84}, "new_bonds_angstrom": {"Si101–O224": 1.72, "Si109–H119": 1.67}, "largest_move_of_a_host_atom_angstrom": {"within 5 Å": 0.97, "beyond": 0.33}, "localised_orbitals": [{"eV": 0.1, "spin": "both", "filling": 1.0, "share_on_the_near_atoms": 0.59, "largest_shares": {"Si102": 0.3, "Si101": 0.05, "Si111": 0.05}}], "included_correction_for_periodic_images_eV": 0.0}], "passivated_in_HSE06": [{"charge": "+3", "net_spin_moment_mu_B": 0, "atoms": [{"atom": "H237", "bonds_angstrom": {"N131": 1.024}, "iao_charge": 0.33}, {"atom": "H238", "bonds_angstrom": {"Si102": 1.483}, "iao_charge": -0.09}, {"atom": "H239", "bonds_angstrom": {"O206": 0.959}, "iao_charge": 0.43}, {"atom": "O224", "bonds_angstrom": {"Si169": 1.647, "Si101": 1.734}, "bond_angles_degrees": [174.7], "iao_charge": -0.89, "iao_charge_in_the_clean_stack": -0.91}, {"atom": "Si101", "bonds_angstrom": {"O224": 1.734, "Si116": 2.338, "Si91": 2.362, "Si92": 2.5}, "bond_angles_degrees": [88.2, 102.7, 103.3, 109.8, 113.7, 136.9], "iao_charge": 0.47, "iao_charge_in_the_clean_stack": -0.12}, {"atom": "Si102", "bonds_angstrom": {"H238": 1.483, "Si95": 2.346, "Si111": 2.356, "Si94": 2.377}, "bond_angles_degrees": [95.8, 101.9, 108.0, 109.9, 113.4, 123.9], "iao_charge": 0.07, "iao_charge_in_the_clean_stack": -0.08}, {"atom": "Si109", "bonds_angstrom": {"O222": 1.636, "H119": 1.654, "Si105": 2.36, "Si100": 2.373}, "bond_angles_degrees": [94.7, 95.4, 98.9, 113.5, 116.6, 126.3], "iao_charge": 0.78, "iao_charge_in_the_clean_stack": 0.55}, {"atom": "Si176", "bonds_angstrom": {"O191": 1.602, "O231": 1.614, "N135": 1.689, "O202": 1.813}, "bond_angles_degrees": [100.1, 102.0, 106.0, 110.8, 111.8, 123.7], "iao_charge": 1.72, "iao_charge_in_the_clean_stack": 1.74}], "distances_across_the_defect_angstrom": {"O224–Si101": 1.73, "O224–Si102": 3.59, "Si101–Si102": 3.87, "Si102–Si109": 4.7, "Si101–Si109": 4.75, "O224–Si109": 4.97}, "new_bonds_angstrom": {"Si101–O224": 1.73, "Si102–H238": 1.48, "Si109–H119": 1.65, "N131–H237": 1.02, "Si176–O202": 1.81, "O206–H239": 0.96}, "broken_bonds_angstrom": {"Si176–O206": 3.73}, "largest_move_of_a_host_atom_angstrom": {"within 5 Å": 1.65, "beyond": 0.45}, "localised_orbitals": [{"eV": 0.86, "spin": "both", "filling": 0.0, "share_on_the_near_atoms": 0.42, "largest_shares": {"Si101": 0.13, "Si92": 0.07, "Si116": 0.07, "Si89": 0.05}}], "included_correction_for_periodic_images_eV": 0.84}, {"charge": "+2", "net_spin_moment_mu_B": 1, "atoms": [{"atom": "H237", "bonds_angstrom": {"N131": 1.044}, "iao_charge": 0.33}, {"atom": "H238", "bonds_angstrom": {"Si102": 1.496}, "iao_charge": -0.14}, {"atom": "H239", "bonds_angstrom": {"O224": 0.967}, "iao_charge": 0.38}, {"atom": "O224", "bonds_angstrom": {"H239": 0.967, "Si169": 1.645}, "bond_angles_degrees": [117.6], "iao_charge": -0.83, "iao_charge_in_the_clean_stack": -0.91}, {"atom": "Si101", "bonds_angstrom": {"Si116": 2.296, "Si92": 2.299, "Si91": 2.328}, "bond_angles_degrees": [99.8, 114.2, 120.1], "iao_charge": -0.12, "iao_charge_in_the_clean_stack": -0.12}, {"atom": "Si102", "bonds_angstrom": {"H238": 1.496, "Si95": 2.37, "Si94": 2.381, "Si111": 2.383}, "bond_angles_degrees": [97.2, 100.6, 108.0, 111.0, 112.5, 123.8], "iao_charge": 0.09, "iao_charge_in_the_clean_stack": -0.08}, {"atom": "Si109", "bonds_angstrom": {"O222": 1.619, "H119": 1.669, "Si105": 2.359, "Si100": 2.384}, "bond_angles_degrees": [94.4, 98.3, 98.6, 111.6, 117.1, 126.8], "iao_charge": 0.8, "iao_charge_in_the_clean_stack": 0.55}], "distances_across_the_defect_angstrom": {"O224–Si101": 3.16, "O224–Si102": 3.82, "Si101–Si102": 4.06, "Si101–Si109": 4.7, "Si102–Si109": 4.76, "O224–Si109": 5.13}, "new_bonds_angstrom": {"Si102–H238": 1.5, "Si109–H119": 1.67, "N131–H237": 1.04, "O224–H239": 0.97}, "largest_move_of_a_host_atom_angstrom": {"within 5 Å": 0.99, "beyond": 0.18}, "hirshfeld_spins": {"Si101": 0.49}, "hyperfine_couplings_MHz": [{"atom": "Si101", "isotope": "Si-29", "isotropic": -213.6, "principal_values": [-346.3, -147.6, -146.8]}, {"atom": "Si89", "isotope": "Si-29", "isotropic": -26.8, "principal_values": [-39.8, -20.7, -19.7]}, {"atom": "Si88", "isotope": "Si-29", "isotropic": -20.4, "principal_values": [-30.7, -15.8, -14.8]}, {"atom": "O224", "isotope": "O-17", "isotropic": -25.0, "principal_values": [-29.5, -22.8, -22.7]}], "localised_orbitals": [{"eV": 0.41, "spin": "down", "filling": 0.0, "share_on_the_near_atoms": 0.59, "largest_shares": {"Si101": 0.35, "Si116": 0.06}}], "included_correction_for_periodic_images_eV": 0.34}, {"charge": "+1", "net_spin_moment_mu_B": 0, "atoms": [{"atom": "H237", "bonds_angstrom": {"O224": 0.975}, "iao_charge": 0.38}, {"atom": "H238", "bonds_angstrom": {"Si101": 1.474}, "iao_charge": -0.06}, {"atom": "H239", "bonds_angstrom": {"Si102": 1.478}, "iao_charge": -0.06}, {"atom": "O224", "bonds_angstrom": {"H237": 0.975, "Si169": 1.612}, "bond_angles_degrees": [115.9], "iao_charge": -0.86, "iao_charge_in_the_clean_stack": -0.91}, {"atom": "Si101", "bonds_angstrom": {"H238": 1.474, "Si92": 2.302, "Si116": 2.303, "Si91": 2.339}, "bond_angles_degrees": [100.6, 102.3, 110.0, 111.5, 112.3, 119.1], "iao_charge": 0.02, "iao_charge_in_the_clean_stack": -0.12}, {"atom": "Si102", "bonds_angstrom": {"H239": 1.478, "Si111": 2.371, "Si94": 2.381, "Si95": 2.385}, "bond_angles_degrees": [97.5, 105.9, 108.8, 109.3, 109.9, 124.0], "iao_charge": 0.07, "iao_charge_in_the_clean_stack": -0.08}, {"atom": "Si109", "bonds_angstrom": {"O222": 1.619, "H119": 1.672, "Si105": 2.359, "Si100": 2.391}, "bond_angles_degrees": [94.0, 98.3, 99.1, 111.6, 117.1, 126.8], "iao_charge": 0.8, "iao_charge_in_the_clean_stack": 0.55}], "distances_across_the_defect_angstrom": {"O224–Si101": 3.18, "O224–Si102": 3.78, "Si101–Si102": 4.07, "Si101–Si109": 4.64, "Si102–Si109": 4.79, "O224–Si109": 5.1}, "new_bonds_angstrom": {"Si101–H238": 1.47, "Si102–H239": 1.48, "Si109–H119": 1.67, "O224–H237": 0.97}, "largest_move_of_a_host_atom_angstrom": {"within 5 Å": 0.99, "beyond": 0.17}, "included_correction_for_periodic_images_eV": 0.08, "near_atoms_angstrom": {"H238": [-0.45, 0.19, -0.95], "H239": [1.28, 0.52, -0.42], "O224": [-0.42, 1.28, 1.01], "H237": [-1.35, 1.02, 1.0], "Si101": [-1.66, 0.37, -1.77], "Si102": [2.39, 0.53, -1.4], "Si169": [0.24, 1.51, 2.46], "O231": [-1.89, -1.53, 2.21], "O223": [1.84, 1.74, 2.2], "O206": [-0.14, 0.17, 3.38], "N131": [-3.2, 0.66, 1.17], "Si116": [-3.54, 0.09, -0.48], "O222": [0.47, -3.35, 1.28], "Si109": [0.24, -3.6, -0.3], "Si92": [-1.7, -1.57, -3.01], "Si95": [2.16, -1.31, -2.89], "Si178": [-3.32, -0.98, 1.71], "Si91": [-1.64, 2.43, -2.88], "Si100": [-1.83, -3.44, -1.48], "Si105": [2.21, -3.25, -1.54], "N129": [-0.27, 3.13, 2.97], "Si94": [2.26, 2.49, -2.75], "Si111": [4.37, -0.19, -0.32], "Si165": [-3.65, 1.97, 2.18], "O203": [-2.64, 2.09, 3.49], "O187": [-3.57, 3.25, 1.2], "H119": [0.23, -5.27, -0.28]}}, {"charge": "0", "net_spin_moment_mu_B": 1, "atoms": [{"atom": "H237", "bonds_angstrom": {"O224": 0.975}, "iao_charge": 0.38}, {"atom": "H238", "bonds_angstrom": {"Si102": 1.482}, "iao_charge": -0.05}, {"atom": "H239", "bonds_angstrom": {"Si109": 1.488}, "iao_charge": -0.12}, {"atom": "O224", "bonds_angstrom": {"H237": 0.975, "Si169": 1.615}, "bond_angles_degrees": [114.9], "iao_charge": -0.86, "iao_charge_in_the_clean_stack": -0.91}, {"atom": "Si101", "bonds_angstrom": {"Si116": 2.298, "Si92": 2.302, "Si91": 2.32}, "bond_angles_degrees": [100.2, 113.6, 120.1], "iao_charge": -0.08, "iao_charge_in_the_clean_stack": -0.12}, {"atom": "Si102", "bonds_angstrom": {"H238": 1.482, "Si94": 2.37, "Si95": 2.378, "Si111": 2.39}, "bond_angles_degrees": [95.7, 107.1, 107.5, 107.5, 114.3, 123.0], "iao_charge": 0.06, "iao_charge_in_the_clean_stack": -0.08}, {"atom": "Si109", "bonds_angstrom": {"H239": 1.488, "O222": 1.639, "Si105": 2.369, "Si100": 2.397}, "bond_angles_degrees": [102.3, 105.8, 105.9, 107.3, 111.0, 123.0], "iao_charge": 0.68, "iao_charge_in_the_clean_stack": 0.55}], "distances_across_the_defect_angstrom": {"O224–Si101": 3.1, "O224–Si102": 3.72, "Si101–Si102": 4.03, "Si101–Si109": 4.08, "Si102–Si109": 4.21, "O224–Si109": 4.26}, "new_bonds_angstrom": {"Si102–H238": 1.48, "Si109–H239": 1.49, "O224–H237": 0.98}, "largest_move_of_a_host_atom_angstrom": {"within 5 Å": 0.47, "beyond": 0.14}, "hirshfeld_spins": {"Si101": 0.52}, "hyperfine_couplings_MHz": [{"atom": "Si101", "isotope": "Si-29", "isotropic": -300.9, "principal_values": [-438.7, -232.8, -231.3]}, {"atom": "Si89", "isotope": "Si-29", "isotropic": -36.1, "principal_values": [-46.6, -31.4, -30.4]}, {"atom": "Si88", "isotope": "Si-29", "isotropic": -32.3, "principal_values": [-41.9, -28.2, -26.9]}, {"atom": "O224", "isotope": "O-17", "isotropic": -22.0, "principal_values": [-25.5, -20.3, -20.2]}], "localised_orbitals": [{"eV": -0.02, "spin": "up", "filling": 1.0, "share_on_the_near_atoms": 0.45, "largest_shares": {"Si101": 0.3, "Si89": 0.05}}, {"eV": 1.4, "spin": "down", "filling": 0.0, "share_on_the_near_atoms": 0.48, "largest_shares": {"Si101": 0.32, "Si91": 0.05, "Si116": 0.05}}], "included_correction_for_periodic_images_eV": 0.0}, {"charge": "−1", "net_spin_moment_mu_B": 0, "atoms": [{"atom": "H237", "bonds_angstrom": {"Si101": 1.485}, "iao_charge": -0.08}, {"atom": "H238", "bonds_angstrom": {"O224": 0.984}, "iao_charge": 0.35}, {"atom": "H239", "bonds_angstrom": {"Si109": 1.483}, "iao_charge": -0.12}, {"atom": "O224", "bonds_angstrom": {"H238": 0.984, "Si169": 1.605}, "bond_angles_degrees": [115.2], "iao_charge": -0.86, "iao_charge_in_the_clean_stack": -0.91}, {"atom": "Si101", "bonds_angstrom": {"H237": 1.485, "Si116": 2.304, "Si92": 2.312, "Si91": 2.327}, "bond_angles_degrees": [99.2, 100.9, 104.1, 112.2, 119.5, 121.4], "iao_charge": 0.03, "iao_charge_in_the_clean_stack": -0.12}, {"atom": "Si102", "bonds_angstrom": {"Si111": 2.377, "Si95": 2.384, "Si94": 2.389}, "bond_angles_degrees": [92.5, 99.5, 115.2], "iao_charge": -0.33, "iao_charge_in_the_clean_stack": -0.08}, {"atom": "Si109", "bonds_angstrom": {"H239": 1.483, "O222": 1.643, "Si105": 2.364, "Si100": 2.407}, "bond_angles_degrees": [102.9, 104.7, 106.3, 107.6, 111.3, 122.6], "iao_charge": 0.67, "iao_charge_in_the_clean_stack": 0.55}], "distances_across_the_defect_angstrom": {"O224–Si101": 3.17, "O224–Si102": 3.32, "Si101–Si102": 3.89, "Si101–Si109": 4.07, "Si102–Si109": 4.07, "O224–Si109": 4.3}, "new_bonds_angstrom": {"Si101–H237": 1.48, "Si109–H239": 1.48, "O224–H238": 0.98}, "largest_move_of_a_host_atom_angstrom": {"within 5 Å": 0.43, "beyond": 0.11}, "localised_orbitals": [{"eV": 0.52, "spin": "both", "filling": 1.0, "share_on_the_near_atoms": 0.63, "largest_shares": {"Si102": 0.29, "Si111": 0.08, "H238": 0.08, "Si107": 0.05}}], "included_correction_for_periodic_images_eV": 0.07}], "hydrogen's_vibrations_in_r²SCAN": {"charge": "+1", "stretches_with_only_that_bond's_atoms_moving_per_cm": [{"bond": "O224–H237", "length_angstrom": 0.979, "with_H": {"harmonic": 3391, "anharmonic_fundamental": 3079}, "with_D": {"harmonic": 2469, "anharmonic_fundamental": 2305}}, {"bond": "Si102–H239", "length_angstrom": 1.479, "with_H": {"harmonic": 2246, "anharmonic_fundamental": 2179}, "with_D": {"harmonic": 1616, "anharmonic_fundamental": 1581}}], "harmonic_modes_of_its_H_with_all_other_atoms_held_per_cm": [531, 555, 641, 669, 677, 1033, 2209, 2238, 3294], "their_zero_point_energy_eV": {"H": 0.735, "D": 0.52}}, "higher_forms_with_the_passivant": {"charge +3": {"r²SCAN": [{"eV_higher": 0.88, "net_spin_moment_mu_B": 0, "new_bonds_angstrom": {"Si109–H119": 1.68, "N131–H238": 1.04, "O223–H239": 1.01, "O224–H237": 0.99}}, {"eV_higher": 2.0, "net_spin_moment_mu_B": 0, "new_bonds_angstrom": {"Si101–O224": 1.78, "Si102–H237": 1.48, "Si109–H119": 1.61, "O206–H238": 0.97, "O222–H239": 0.98}}]}, "charge +2": {"r²SCAN": [{"eV_higher": 0.06, "net_spin_moment_mu_B": 1, "new_bonds_angstrom": {"Si101–H238": 1.5, "Si109–H119": 1.67, "N131–H237": 1.05, "O224–H239": 0.97}}, {"eV_higher": 1.13, "net_spin_moment_mu_B": 1, "new_bonds_angstrom": {"Si102–H238": 1.49, "Si109–H119": 1.68, "O206–H239": 0.98, "O224–H237": 1.0}}, {"eV_higher": 1.32, "net_spin_moment_mu_B": 1, "new_bonds_angstrom": {"Si101–H238": 1.49, "Si109–H119": 1.68, "O223–H239": 1.0, "O224–H237": 0.99}}, {"eV_higher": 1.42, "net_spin_moment_mu_B": 1, "new_bonds_angstrom": {"Si101–H238": 1.51, "Si109–H119": 1.68, "O223–H239": 1.0, "O224–H237": 0.97}}, {"eV_higher": 2.25, "net_spin_moment_mu_B": 1, "new_bonds_angstrom": {"Si109–H119": 1.68, "N131–H238": 1.04, "O223–H239": 1.04, "O224–H237": 1.0}}, {"eV_higher": 2.96, "net_spin_moment_mu_B": 1, "new_bonds_angstrom": {"Si101–O224": 1.79, "Si109–H239": 1.49, "O206–H237": 0.97, "O222–H238": 0.98}}]}, "charge +1": {"r²SCAN": [{"eV_higher": 0.14, "net_spin_moment_mu_B": 0, "new_bonds_angstrom": {"Si101–H237": 1.49, "Si102–H238": 1.48, "Si109–H119": 1.67, "O224–H239": 0.96}}, {"eV_higher": 0.33, "net_spin_moment_mu_B": 0, "new_bonds_angstrom": {"Si102–H238": 1.49, "Si109–H239": 1.49, "O224–H237": 0.98}}, {"eV_higher": 0.51, "net_spin_moment_mu_B": 0, "new_bonds_angstrom": {"Si101–H238": 1.49, "Si109–H239": 1.49, "O224–H237": 0.98}}, {"eV_higher": 1.02, "net_spin_moment_mu_B": 0, "new_bonds_angstrom": {"Si102–H238": 1.48, "Si109–H119": 1.69, "N131–H237": 1.05, "O224–H239": 1.0}}, {"eV_higher": 1.09, "net_spin_moment_mu_B": 0, "new_bonds_angstrom": {"Si101–H238": 1.48, "Si109–H119": 1.68, "N131–H237": 1.05, "O224–H239": 1.0}}, {"eV_higher": 1.46, "net_spin_moment_mu_B": 0, "new_bonds_angstrom": {"Si101–H238": 1.51, "Si102–H239": 1.69, "Si109–H119": 1.67, "Si111–H239": 1.59, "O224–H237": 0.99}, "broken_bonds_angstrom": {"Si102–Si111": 3.06}}, {"eV_higher": 2.71, "net_spin_moment_mu_B": 0, "new_bonds_angstrom": {"Si102–H238": 1.48, "O206–H239": 0.97, "O224–H237": 1.0}}, {"eV_higher": 4.13, "net_spin_moment_mu_B": 0, "new_bonds_angstrom": {"Si101–O224": 1.84, "Si109–H239": 1.48, "O206–H237": 0.96, "O222–H238": 0.97}, "broken_bonds_angstrom": {"Si169–O206": 2.97}}, {"eV_higher": 4.21, "net_spin_moment_mu_B": 0, "new_bonds_angstrom": {"Si101–Si109": 2.63, "Si101–O224": 1.83, "Si102–H237": 1.48, "O206–H238": 0.97, "O222–H239": 0.97}, "broken_bonds_angstrom": {"Si109–O222": 2.57}}]}, "charge 0": {"HSE06": [{"eV_higher": 0.22, "net_spin_moment_mu_B": 1, "new_bonds_angstrom": {"Si101–H237": 1.49, "Si109–H239": 1.49, "O224–H238": 0.96}}], "r²SCAN": [{"eV_higher": 0.11, "net_spin_moment_mu_B": 1, "new_bonds_angstrom": {"Si101–H238": 1.48, "Si109–H239": 1.49, "O224–H237": 0.98}}, {"eV_higher": 0.22, "net_spin_moment_mu_B": 1, "new_bonds_angstrom": {"Si101–H237": 1.49, "Si109–H239": 1.49, "O224–H238": 0.96}}, {"eV_higher": 0.47, "net_spin_moment_mu_B": 1, "new_bonds_angstrom": {"Si101–H238": 1.47, "Si102–H239": 1.48, "Si109–H119": 1.53, "O224–H237": 0.97}, "broken_bonds_angstrom": {"Si112–H119": 2.12}}]}, "charge −1": {"HSE06": [{"eV_higher": 0.07, "net_spin_moment_mu_B": 0, "new_bonds_angstrom": {"Si102–H238": 1.48, "Si109–H239": 1.48, "O224–H237": 0.97}}], "r²SCAN": [{"eV_higher": 0.07, "net_spin_moment_mu_B": 0, "new_bonds_angstrom": {"Si102–H238": 1.48, "Si109–H239": 1.48, "O224–H237": 0.98}}, {"eV_higher": 0.39, "net_spin_moment_mu_B": 0, "new_bonds_angstrom": {"Si101–H237": 1.46, "Si102–H238": 1.49, "Si109–H239": 1.48}}, {"eV_higher": 0.54, "net_spin_moment_mu_B": 0, "new_bonds_angstrom": {"Si101–H238": 1.47, "Si102–H239": 1.48, "Si109–H119": 1.49, "O224–H237": 0.99}, "broken_bonds_angstrom": {"Si112–H119": 2.62}}]}}, "charges_tried_and_not_held_with_the_passivant": {"r²SCAN": {"+5": "a hole lay in the stack's own filled states, wholly or in part", "+4": "a hole lay in the stack's own filled states, wholly or in part"}}, "run_times": ["r²SCAN relaxation in our DFT code, 88 runs (235 to 237 atoms): 60 to 1,335 s each on 16 vCPUs (AMD EPYC, AMD EPYC 9755, AMD EPYC 9R45, Intel Xeon, Intel Xeon 6975P-C).", "search of the defect's forms with the learned potential PET-MAD, 6 runs (235 to 238 atoms): 259 to 686 s each on 16 vCPUs (AMD EPYC, Intel Xeon).", "r²SCAN single point with a search for lower states in our DFT code, 11 runs (235 to 237 atoms): 93 to 1,164 s each on 16 vCPUs (AMD EPYC, Intel Xeon).", "r²SCAN rough single points on the proposed forms in our DFT code, 23 runs (235 to 238 atoms): 39 to 181 s each on 16 vCPUs (AMD EPYC, AMD EPYC 9755, Intel Xeon, Intel Xeon 6975P-C).", "relaxations with a learned potential, and not DFT, 24 runs (235 to 238 atoms): 3 to 20 s each on one shared H100.", "r²SCAN relaxation in our DFT code, 66 runs (235 to 238 atoms): 10 to 35 s each on one H100.", "HSE06 relaxation in our DFT code, 4 runs (236 to 237 atoms): 244 to 1,183 s each on 16 vCPUs (AMD EPYC, Intel Xeon).", "HSE06 single point with a search for lower states in our DFT code (236 atoms): 29 s on one H200.", "HSE06 relaxation in our DFT code, 16 runs (235 to 238 atoms): 15 to 31 s each on one H100.", "HSE06 single point with a search for lower states in our DFT code, 10 runs (235 to 238 atoms): 29 to 40 s each on one H100.", "HISS single point with a search for lower states in our DFT code, 10 runs (235 to 238 atoms): 44 to 73 s each on one H100.", "HISS single point with a search for lower states in our DFT code (236 atoms): 48 s on one H200.", "TASK single point with a search for lower states in our DFT code, 10 runs (235 to 238 atoms): 11 to 20 s each on one H100.", "TASK single point with a search for lower states in our DFT code (236 atoms): 90 s on 16 vCPUs (AMD EPYC).", "r²SCAN single point with a search for lower states in our DFT code, 7 runs (238 atoms): 12 to 19 s each on one H100.", "r²SCAN displacements of hydrogen in our DFT code (238 atoms): 1,034 s on 16 vCPUs (Intel Xeon 6975P-C).", "HSE06 single point with a search for lower states in our DFT code, 3 runs (237 atoms): 713 to 1,080 s each on 32 vCPUs (Intel Xeon)."]}